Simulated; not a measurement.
{"film": "amorphous In–Ga oxide (In:Ga = 1:5)", "defect": "one H in an oxygen vacancy", "method": "Plane-wave PAW DFT in VASP 6.6.1, with the potentials In_d, Ga_d_GW, Zn, O and H, at 450 eV, in a periodic amorphous cell of about 72 metal atoms, made self-consistent at the one k-point (¼, ¼, ¼). Each run begins with a rough one in PBEsol, which in a charged cell gives a BRMIX warning, as it starts from neutral atoms. Every run is a single point at a structure that r²SCAN relaxed in our DFT code, in a cell that a learned potential had quenched. A defect's structure is a minimum from a search about one site. It needn't be the lowest there, nor its charge the stable one. The cell has one defect for about 100 O, and a uniform background cancels any charge. Its O are matched to the perfect film's by the least movement, which also names any vacant site, and a distance from the defect is from the nearest of that site and its H. r²SCAN and LAK are meta-GGAs, and HSE06 is a screened hybrid. A hyperfine coupling, as ESR or ENDOR sees it, is between the cell's one unpaired electron and a nucleus, with the atoms at rest, scalar relativity and no spin–orbit coupling. It has an isotropic (Fermi contact) part and a dipolar one, and its principal values include both. The core's polarisation is included for O, and left out for the metals. The nuclear g-factors are 5.586 for ¹H, −0.758 for ¹⁷O, 1.231 for ¹¹⁵In, 1.344 for ⁶⁹Ga and 0.350 for ⁶⁷Zn, from PySCF's table. An atom's spin is that within its own sphere, so the atoms' spins add up to less than one, and H's small sphere holds only about 37% of a neutral H atom's. The spread is the share of the atoms over which the spin lies, by the participation ratio of their spins' sizes. The pattern's standard deviation is that in field of all the ESR lines together, resolved splittings included, from the couplings of all the cell's In, Ga and H, taken as those isotopes, over all directions, at a g of 2 and in a much greater field. It isn't one line's width, and where one nucleus gives most of it, ESR may see separate lines. In, Ga and Zn count as bonded to O within 2.65, 2.35 and 2.5 Å, and to H within 2.45, 2.2 and 2.25, and H to O within 1.3.", "film's_making": "The film is modelled by 8 cubic, periodic and stoichiometric cells of 180 atoms, with no surface and no hydrogen of their own. A learned potential cooled each from a melt, at 10 K/ps from 1,900 to 700 K, at no pressure. r²SCAN relaxed the cells to zero pressure, though a cube keeps a shear stress of about 1 GPa, and aged them: it put a vacancy (neutral, and +2) or a proton at each O, or a hydride beside each metal atom, relaxed, undid that and relaxed again, and kept any form that was over 0.04 eV lower with no O–O or metal–metal bond. A wider search can still find lower ones. A sputtered or ALD film isn't made so, and its structure may differ.", "known_errors": "Such a form is almost never the stable one, and many sites have none. Of about 2,100, 99% lay over the mean of the two neighbouring charges in HSE06, and a neutral H atom by 1.7 to 3.2 eV. In eight small radicals in r²SCAN, each element's largest principal values were on average within 3% of those of PySCF with all electrons. In another, whose spin lies in a p orbital of O, r²SCAN's isotropic part there was 50% too large, and HSE06's 4%. At a Zn with spin in its d shell, the core's term that is left out can exceed the isotropic coupling. In six defects' cells in r²SCAN, four k-points moved the largest isotropic coupling by at most 3%, though in three the gap closed, so a larger cell, which wasn't tried, might not hold the electron so. LAK's and HSE06's values are at r²SCAN's structure, and would differ at their own. No second code has repeated a film.", "lab_check": "Against the largest principal values at ten nuclei, of interstitial Zn in ZnSe, H in CaF₂, muonium in MgO and the radicals ZnH, GaO and InO, HSE06's median miss was 5%, with eight within 30%, which passes our bars of 15% and three quarters. r²SCAN's was 5%, and LAK's 6%. But the only Ga and In among them, in GaO and InO, were 46 and 68% too small in HSE06, 30 and 44% in r²SCAN, and 10 and 12% in LAK. We found no measured coupling of a vacancy, or in a film.", "series": "Hyperfine couplings: single H atoms in oxygen vacancies in amorphous In–Ga oxide (In:Ga = 1:5)", "cell": {"name": "cell 1, site 81", "atoms_with_no_defect": "In12 Ga60 O108", "side_Å": 12.97, "film's_density_g/cm³": 5.5}, "charge": "0", "hydrogen_is": "H on metal", "metals_about_the_vacant_site_in_the_perfect_film": "InGa3", "atoms_within_4_Å_of_the_defect_or_described_below,_by_their_numbers_in_this_cell,_xyz_in_Å": "the vacant site: -1.19 -0.03 -0.62; H 179: 0.00 0.00 0.00; Ga 23: -0.57 1.24 0.93; Ga 45: -2.85 -0.94 -0.61; In 6: 0.47 -1.55 -1.23; O 161: -1.57 -2.28 -0.95; Ga 60: -0.81 1.43 -2.41; O 177: -0.55 2.38 -0.78; O 78: 0.63 0.27 -2.43; O 104: -0.47 0.17 2.49; O 133: -2.38 1.68 0.99; O 90: 2.38 -0.51 1.29; O 166: 0.82 -2.62 0.53; O 175: -2.01 0.47 -3.49; O 144: 0.78 2.43 1.70; O 101: -3.43 -1.10 1.21; Ga 62: 2.14 1.15 2.07; O 118: -3.86 -0.77 -2.21; O 153: 2.81 1.69 -0.02; Ga 18: 1.77 -2.05 1.97; O 145: 2.48 -1.60 -1.79; In 9: 3.44 -0.21 -0.57; Ga 54: -1.69 -1.20 2.84; In 7: -2.66 3.16 -0.43; In 8: 1.51 3.26 -0.54; Ga 69: -3.90 0.70 1.77; O 171: -3.07 2.63 -2.44; Ga 63: -3.88 0.99 -3.07; Ga 43: -1.55 -3.57 -2.33; Ga 20: -4.68 -2.09 2.39; Ga 29: -5.37 -1.74 -2.67", "about_this_form": ["In r²SCAN this form's highest filled level lies over the conduction edge or within 0.3 eV of it, so in a larger cell the band may take its electrons."], "electrons": "one more than O²⁻, OH⁻, H⁻ and H₂ need", "spin's_spread": {"r²SCAN": 0.027, "LAK": 0.026, "HSE06": 0.024}, "atom_with_the_most_spin_in_its_sphere": {"r²SCAN": "Ga 45", "LAK": "Ga 45", "HSE06": "Ga 45"}, "nuclei,_which_are_any_H_and_the_atoms_with_the_most_spin_or_contact_density": [{"nucleus": "¹H of atom 179", "neighbours_(and_how_many_O_each_metal_has)": "Ga at 1.65 Å (4 O), In at 2.04 Å (5 O); nearest O at 2.53 and 2.54 Å", "spin_in_s,_p_and_d": {"r²SCAN": "0.014 0.000 0.000", "LAK": "0.013 0.000 0.000", "HSE06": "0.012 0.000 0.000"}, "isotropic_coupling_MHz": {"r²SCAN": 55.4, "LAK": 53.2, "HSE06": 46.5}, "principal_values_MHz": {"r²SCAN": [52.2, 53.7, 60.4], "LAK": [50.0, 51.4, 58.3], "HSE06": [43.0, 44.4, 52.2]}}, {"nucleus": "⁶⁹Ga of atom 45", "neighbours": "O at 1.88, 1.90 and 1.92 Å; nearest metal Ga at 3.08 Å", "from_the_defect_Å": 1.9, "in_the_perfect_film": "O at 1.86, 1.86, 1.88 and 1.91 Å; nearest metal In at 3.24 Å", "moved_from_there_Å": 0.27, "spin_in_s,_p_and_d": {"r²SCAN": "0.163 0.096 0.008", "LAK": "0.168 0.098 0.007", "HSE06": "0.168 0.096 0.011"}, "isotropic_coupling_MHz": {"r²SCAN": 3268, "LAK": 3383, "HSE06": 3326}, "principal_values_MHz": {"r²SCAN": [3205, 3207, 3393], "LAK": [3313, 3315, 3521], "HSE06": [3261, 3263, 3453]}}, {"nucleus": "¹⁷O of atom 118", "neighbours_(and_how_many_O_each_metal_has)": "Ga at 1.85 Å (4 O), Ga at 1.90 Å (3 O), Ga at 1.96 Å (5 O)", "from_the_defect_Å": 3.2, "in_the_perfect_film": "Ga at 1.86 Å (4 O), Ga at 1.89 Å (5 O), Ga at 1.97 Å (5 O)", "moved_from_there_Å": 0.22, "spin_in_s,_p_and_d": {"r²SCAN": "0.012 0.042 0.000", "LAK": "0.011 0.047 0.000", "HSE06": "0.012 0.041 0.000"}, "isotropic_coupling_MHz": {"r²SCAN": -109, "LAK": -108, "HSE06": -113}, "principal_values_MHz": {"r²SCAN": [-100, -101, -127], "LAK": [-99, -99, -125], "HSE06": [-104, -104, -130]}}, {"nucleus": "¹⁷O of atom 161", "neighbours_(and_how_many_O_each_metal_has)": "Ga at 1.88 Å (3 O), Ga at 1.89 Å (4 O), In at 2.19 Å (5 O)", "from_the_defect_Å": 2.31, "in_the_perfect_film": "Ga at 1.86 Å (4 O), Ga at 1.89 Å (4 O), In at 2.35 Å (6 O), In at 2.36 Å (6 O)", "moved_from_there_Å": 0.37, "spin_in_s,_p_and_d": {"r²SCAN": "0.008 0.040 0.000", "LAK": "0.008 0.043 0.000", "HSE06": "0.008 0.039 0.000"}, "isotropic_coupling_MHz": {"r²SCAN": -72.3, "LAK": -72.6, "HSE06": -74.0}, "principal_values_MHz": {"r²SCAN": [-63.9, -64.3, -88.8], "LAK": [-64.2, -64.5, -89.0], "HSE06": [-65.4, -65.9, -90.7]}}, {"nucleus": "⁶⁹Ga of atom 20", "neighbours": "O at 1.85, 1.90, 1.91, 1.98 and 2.13 Å; nearest metal Ga at 2.91 Å", "from_the_defect_Å": 5.05, "in_the_perfect_film": "O at 1.86, 1.89, 1.91, 2.00 and 2.09 Å; nearest metal Ga at 2.91 Å", "moved_from_there_Å": 0.07, "spin_in_s,_p_and_d": {"r²SCAN": "0.007 0.006 0.001", "LAK": "0.006 0.006 0.001", "HSE06": "0.006 0.006 0.001"}, "isotropic_coupling_MHz": {"r²SCAN": 142, "LAK": 125, "HSE06": 124}, "principal_values_MHz": {"r²SCAN": [138, 138, 151], "LAK": [121, 121, 134], "HSE06": [119, 119, 132]}}, {"nucleus": "⁶⁹Ga of atom 29", "neighbours": "O at 1.81, 1.85, 1.85 and 1.87 Å; nearest metal Ga at 3.03 Å", "from_the_defect_Å": 4.96, "in_the_perfect_film": "O at 1.85, 1.89, 1.89, 2.03 and 2.07 Å; nearest metal Ga at 2.85 Å", "moved_from_there_Å": 0.32, "spin_in_s,_p_and_d": {"r²SCAN": "0.007 0.006 0.001", "LAK": "0.006 0.006 0.001", "HSE06": "0.006 0.006 0.001"}, "isotropic_coupling_MHz": {"r²SCAN": 136, "LAK": 123, "HSE06": 119}, "principal_values_MHz": {"r²SCAN": [131, 131, 144], "LAK": [118, 119, 133], "HSE06": [114, 114, 128]}}, {"nucleus": "⁶⁹Ga of atom 60", "neighbours": "O at 1.85, 1.85, 1.88 and 1.90 Å; nearest metal Ga at 3.00 Å", "from_the_defect_Å": 2.34, "in_the_perfect_film": "O at 1.87, 1.92, 1.92, 1.95 and 2.07 Å; nearest metal Ga at 3.07 Å", "moved_from_there_Å": 0.25, "spin_in_s,_p_and_d": {"r²SCAN": "0.004 0.005 0.003", "LAK": "0.003 0.004 0.003", "HSE06": "0.004 0.006 0.003"}, "isotropic_coupling_MHz": {"r²SCAN": 88.1, "LAK": 64.3, "HSE06": 74.6}, "principal_values_MHz": {"r²SCAN": [82.6, 83.2, 98.4], "LAK": [59.1, 59.5, 74.3], "HSE06": [68.9, 69.4, 85.6]}}], "ESR_pattern's_standard_deviation_mT": {"whole": {"r²SCAN": 131.3, "LAK": 135.6, "HSE06": 133.3}, "without_the_nucleus_that_adds_most": {"r²SCAN": 13.6, "LAK": 10.6, "HSE06": 11.1}}, "run_times": ["r²SCAN single point with spin, and hyperfine couplings, in VASP (180 atoms): 2,426 s on 16 vCPUs (AMD EPYC).", "LAK single point with spin, and hyperfine couplings, in VASP (180 atoms): 2,594 s on 16 vCPUs (Intel Xeon).", "HSE06 single point with spin, and hyperfine couplings, in VASP (180 atoms): 4,308 s on 32 vCPUs (AMD EPYC)."]}